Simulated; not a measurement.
{"formula": "CaB4S7", "space_group": "Pmn2_1", "property": "point defect", "of": {"defect": "interstitial Ca"}, "method": {"name": "r²SCAN supercell at one k-point, searched from several starting structures in PBEsol, corrected for its size, and set against HSE06's band edges", "program": "VASP 6.6.1, with our DFT code for the band edges and the permittivity, and pydefect 0.10.1 for the correction"}, "notes": ["Charges from +2 to −4 were calculated, in a supercell of 96 atoms whose images lie 10.9 Å apart. There, at one mean-value k-point, away from Γ, VASP relaxed 17 defect structures with PBEsol, and then, with r²SCAN, the best at each charge that the defect held. A relaxation stops, often at its first step in the second functional, once it is predicted to gain under 4 meV more in the first or 8 meV in the second, and that gain is counted. One that runs out of steps may have up to 50 meV left. The size correction (after Kumagai and Oba) uses a static permittivity of 11.1 to 17.9 by axis.", "The remaining notes are on the crystal's structure and ground state.", "The gap in r²SCAN is typically 20 to 30% too narrow, by our tests."], "caution": "Some of these results are doubtful; see the notes after them.", "values": {"host_band_gap_eV": 3.77, "stable_charges": null, "transition_levels": [{"charges": "+2/0", "above_valence_band_eV": null, "below_conduction_band_eV": null}], "formation_energy_with_fermi_level_at_valence_band_top_eV": {"+2": 1.13, "+1": 3.94, "0": null}, "formation_energy_with_fermi_level_in_mid_gap_eV": 4.91, "growth_for_these_energies": {"favours_the_defect": "most", "chemical_potentials_from_elements_at_0_K_eV": {"Ca": -4.34}, "in_equilibrium_with": ["the phases into which the crystal would decompose, in its place", "solid B₂S₃ from our own calculations", "solid CaS from the Materials Project", "solid BS from our own calculations"]}, "opposite_growth": {"chemical_potentials_from_elements_at_0_K_eV": {"Ca": -4.67}, "in_equilibrium_with": ["the phases into which the crystal would decompose, in its place", "solid B₂S₃ from our own calculations", "solid CaS from the Materials Project", "solid BS₂"], "adds_to_formation_energy_eV": 0.33}, "capture_of_a_carrier": {"charge_before": 1, "captures": "hole", "zero_phonon_line_eV": 2.81, "relaxation_energy_eV": 0.2, "mean_phonon_energy_meV": 44, "huang_rhys_factor": 4.6, "classical_barrier_to_nonradiative_capture_eV": 8.44, "emission_peak_if_radiative_eV": 2.61, "emission_width_at_300_K_eV": 0.27}}, "structure": {"cell": {"a": 13.165, "b": 5.469, "c": 5.27}, "sites": [["Ca", "2a", 0, 0.1569, 0], ["B", "4b", 0.1228, 0.6694, 0.3721], ["B", "4b", 0.2475, 0.1744, 0.389], ["S", "2a", 0, 0.8238, 0.4878], ["S", "4b", 0.1232, 0.3328, 0.4668], ["S", "4b", 0.1255, 0.7124, 1.0106], ["S", "4b", 0.2402, 0.8385, 0.5111]], "relaxed_in": "r²SCAN", "starting_structure": "a calculated one from the Alexandria database"}, "ground_state": {"method": "r²SCAN", "program": "our DFT code", "energy_above_hull_meV_per_atom": 43, "magnetic_order": "none"}, "notes_on_the_results": {"notes": ["Aligned by the mean electrostatic potential, HSE06's valence-band top lies 0.44 eV below r²SCAN's, and its conduction-band bottom 0.23 eV above r²SCAN's, whose gap is 3.11 eV with the supercell's settings. Unless it is said below, a deep level stays put while those edges move, so its depth changes by that edge's shift.", "At a charge of +2, it has 5 S at 2.61 to 2.65 Å, 1 Ca at 2.89 Å and 2 B at 3.09 Å, and one Ca atom has moved 1.0 Å away from it. At a charge of −1, with one unpaired electron and 52% of the atoms' spin on one B, it has 5 S at 2.58 to 2.70 Å, 1 B at 2.72 Å and 1 Ca at 2.95 Å, and one Ca atom has moved 1.3 Å away from it. At a charge of −2, it has 5 S at 2.59 to 2.70 Å, 1 B at 2.71 Å and 1 Ca at 2.95 Å, and one Ca atom has moved 1.2 Å away from it. At a charge of −3, with one unpaired electron and 52% of the atoms' spin on one B, it has 5 S at 2.57 to 2.67 Å and 2 B at 2.67 to 3.13 Å, and one B atom has moved 1.3 Å towards it. At a charge of −4, it has 5 S at 2.56 to 2.71 Å and 3 B at 2.70 to 3.11 Å, and one B atom has moved 1.3 Å towards it.", "These energies put the crystal 43 meV per atom above its competing phases of other formulas, so it is taken as level with them, which narrows the chemical potentials' range or fixes them. From its element at 0 K, whatever else that would form, it costs 4.34 eV less.", "At a charge of +1 the defect can capture a hole from the valence-band top, which frees 2.81 eV. The atoms then move, by 2.2 amu^½ Å in mass-weighted distance, and give 0.20 eV to phonons, so the emission peaks at 2.61 eV. Of that relaxation, 0.09 eV is the correction for the cell's size, mostly for the ions' polarisation beyond it. The motion and its forces are only those within the cell. By the forces that set off that motion, the phonons' mean energy is 44 meV, and so the Huang–Rhys factor is 4.6. That makes the band 0.22 eV wide at half its height in the cold, and 0.27 eV at 300 K. The two states' parabolas cross 8.4 eV up, which is the classical barrier to capture without light. Any error in HSE06's gap passes into these energies. This capture is at the level (+2/+1), 2.81 eV above the valence-band top and 0.97 eV below the conduction-band bottom. That isn't among the levels above, since the state at a charge of +1 misses being stable by 0.11 eV where it comes nearest. In that state, with one unpaired electron and 65% of the atoms' spin on two Ca, it has 5 S at 2.58 to 2.66 Å, 1 Ca at 2.96 Å and 2 B at 3.04 Å, and one Ca atom has moved 1.0 Å away from it. Stiff modes rule the phonons' mean energy, so the Huang–Rhys factor is a lower bound. The hole is taken from its band's edge, though by this method it first traps itself in this crystal, by 0.28 eV, which would lower the zero-phonon line by as much. In our tests in GaN, this method's emission peaks were 0.15 to 0.9 eV too low.", "At a charge of −1 or −2 or −3 or −4 the defect has more electrons than its kind usually holds. The extra electrons may be trapped on the host's atoms beside it, and no run shows whether they would be lower if trapped far away.", "The closed shell at a charge of 0 came out unstable beside a stable open one, from whose structure it wasn't started. So a lower form or spin of it may have been missed, and its energy and levels aren't settled. A charge more negative than 0 would be unusual for this defect, and isn't counted. Whether a charge more negative than 0 is stable isn't known, since that turns on an energy that this method can't give.", "These numbers aren't settled, and are only for information. The charges that came out stable are +2, −1, −2, −3 and −4. With the Fermi level at the valence-band top, the formation energy came out at 7.48 eV at a charge of 0, 9.24 eV at −1, 12.41 eV at −2, 16.11 eV at −3 and 19.81 eV at −4. Counted from the valence-band top, the runs put the level (+2/−1) at 2.70 eV, the level (−1/−2) at 3.17 eV, the level (−2/−3) at 3.70 eV and the level (−3/−4) at 3.70 eV.", "Its structure at a charge of 0 isn't described here, and may differ by bonds that are broken or made. Only its likeliest places were calculated, so a lower one may have been missed. Only the nearest neighbours are listed, so longer bonds may be left out. HSE06 often makes so wide a gap too narrow, by a few tenths of an eV or, in the widest, by over 2 eV, so levels may lie further from one edge or both than is given, and one just inside the true gap may be missed. The edges' error also passes into the formation energies of charged states, and of those with a shallow or localised carrier."], "on_the_method": {"known_error": "This sort of defect wasn't checked systematically, but donors' levels deeper than 0.1 eV were 0.4 eV from measured ones on average, and anion vacancies' 0.6 eV; formation energies were 0.5 eV off for Schottky and Frenkel pairs, nearly all in halides, and a like calculation of neutral oxygen vacancies was 0.8 eV off."}}, "run_times": {"this_property": ["Our DFT code, r²SCAN single point (24 atoms, 36 k-points): 22 s on 4 vCPUs (Intel Xeon).", "Our DFT code, HSE06 single point with band energies (24 atoms, 18 k-points, bands at 6 k-points): 99 s on 16 vCPUs (AMD EPYC).", "Our DFT code, r²SCAN single point with band energies (24 atoms, 64 k-points, bands at 4 k-points): 52 s on 4 vCPUs (Intel Xeon).", "Our DFT code, r²SCAN DFPT Γ-point phonons, permittivity and Born charges with their ground state (24 atoms, 36 k-points, further k-points of its own for the field's response): 71 s on 16 vCPUs (AMD EPYC).", "Our DFT code, r²SCAN DFPT Γ-point phonons with their ground state (24 atoms, 100 k-points): 90 s on 16 vCPUs (AMD EPYC).", "pydefect, finite-size charge corrections, 22 runs: 2 to 5 s each on 4 vCPUs (AMD EPYC), summing to 72 s.", "Its runs, timed or not, include those on the perfect crystal, and any on an element, but not those behind its hull of competing phases."]}}